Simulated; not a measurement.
{"step": "HCHO* → CH2* + O*", "covered_by": "(MeCp)*, 3 in the cell, or 1.9 a nm²", "abbreviations": {"MeCp": "methylcyclopentadienyl, C6H7"}, "face": "Ru(0001)", "about": "Part of a network of reactions for the thermal atomic layer deposition of Ru on itself. The slab was cut from the crystal at rev-vdW-DF2's lattice (a = 2.711, c = 4.276 Å), and is 6.4 Å thick, with its lowest 50% of atoms held. In rev-vdW-DF2's tests of this slab with Cl, CO and an adatom, a finer k-mesh than the energies' moved an energy of adsorption by up to 0.01 eV (0.5%), a wider cell (where the site was the same) by 0.01 eV (0.6%), and more held layers by 0.07 eV (3.3%), where the percentages are of those energies' mean size.", "method": "Plane-wave PAW DFT in our DFT code. rev-vdW-DF2 made the structures and vibrations, from starts that learned potentials proposed, and r²SCAN+rVV10, optB88-vdW and RPBE are single points on those structures. optB88-vdW is close kin to rev-vdW-DF2, so their agreement shows little. RPBE has no dispersion, so it binds large fragments too weakly, to the slab and to each other. A star marks what is adsorbed. Energies are electronic, with no zero-point energy unless they say so. PET-MAD ran with D3 dispersion. The slab is Ru100, with its lowest 50 atoms held, in a cell of 1.59 nm² by 22.5 Å, with a dipole correction. Its k-mesh is 2×2 shifted for structures and 3×3 shifted for energies, which are extrapolated from a Gaussian smearing of 0.2 eV. Each energy had a search for lower electronic states. rev-vdW-DF2's also tested for a magnet, and the other methods have spin only where it found one. In a bond or a structure the slab's atoms are marked (s) and the layer's (l), and z is from the slab's highest atom under the layer alone. Atoms count as bonded within 1.22 times the sum of their covalent radii plus 0.1 Å, and hollows of different stacking aren't told apart. Wavenumbers are with the slab held still, so by the reduced mass the stretch of a bond to one of its atoms is too low, by up to about half where that atom is much the lighter. The layer is held still too, so the stretch of a heavy atom's bond to one of its light atoms can be several times too low. The layer's copies are spectators, and whatever the equation names is added to them. Every structure has that same count, which stay whole on the slab but are arranged anew, and its energy is taken against the layer alone, as its own search arranged it, which needn't be the lowest way. What is added can squeeze the spectators into the rest of a small cell, which can cost more than on a wide face at this coverage. Only a metal atom that is added, bare or in a complex, may bond to spectators, and not if one of its ligands is their like. Any other bond to one counts as another species, and so as another step. Whether such a layer would form, or last at a process's temperature, isn't tested here. Each reactant and product is at its lowest found, in a cell of its own with the whole layer.", "the_layer_alone_in_rev-vdW-DF2": {"copies_by_their_bonds": {"C to 1 Ru (×5)": 2, "C to 1 Ru (×4); C to 2 Ru": 1}}, "search": "The learned potential PET-MAD began 18 scans and 40 guesses with the bonds half made, tried tops in 112 further arrangements of the spectators, and refined the lowest. DFT tried 3 of its lowest paths, and a lower one may exist. Moves between sites, of the spectators too, are taken to be faster than the step.", "known_errors": ["Against 15 barriers of small molecules on Ru, Rh, Ir and NiAl, derived from measurements (three are those of functionals that match molecular beams, one of them RPBE), the mean absolute error was 0.41 eV (46% of the mean size) in rev-vdW-DF2, 0.50 (55%) in r²SCAN+rVV10, 0.35 (39%) in optB88-vdW and 0.16 (18%) in RPBE. On average rev-vdW-DF2 put the 7 from the gas 0.56 eV (77%) too low, the 5 splittings on the surface 0.29 eV (31%) too low and the 3 recombinations 0.28 eV (22%) too high. In rev-vdW-DF2, 29 differences between them of over 0.2 eV (0.87 on average) were 58% off, and 86% had the right sign. So rev-vdW-DF2 missed our pass mark (0.2 eV and 25%, with differences under 50% off and 85% right in sign). RPBE met it. Trends between faces are barely tested. No measured case had a halogen, a precursor or a large ligand, or was on Mo or a silicide.", "That check is of clean faces. Among spectators only two values were checked, water's binding among O on Ru and CO's barrier to burning among O on Rh (with 0.44 of a layer, against the measured 0.5), and the mean absolute error was 0.18 eV (20% of the mean size) in rev-vdW-DF2, 0.33 (37%) in r²SCAN+rVV10, 0.18 (21%) in optB88-vdW and 0.27 (30%) in RPBE. These are too few for a pass.", "A lower arrangement may exist. A fragment that is no step's reactant has seldom had such a start.", "Of 161 random states and tops on covered faces, a search twice as long from another seed found one lower by over 0.1 eV for 29 (18%), by 1.12 eV at most, and only a higher one for 25. It found one for 1 of the 2 that had none.", "In 14 random cases with no spin in the narrower cells, VASP's r²SCAN+rVV10 gave the saddles' heights over their two ends within 0.008 eV of this program's on average (1.0% of their mean size), and 0.04 eV at worst."], "outcome": "The top is a saddle that was converged on DFT's forces, with a negative curvature along its mode. DFT relaxations from its two sides gave the structures before and after it. Those could stop at 0.05 eV/Å, so either may be a shelf and no true minimum.", "top_above_the_reactants_eV": {"covered": {"rev-vdW-DF2": 0.83, "r²SCAN+rVV10": 0.96, "optB88-vdW": 0.72, "RPBE": 0.8, "range": "0.24 eV, 29% of their mean size (0.24 eV without RPBE)"}, "clean": {"rev-vdW-DF2": 0.83, "r²SCAN+rVV10": 0.89, "optB88-vdW": 0.82, "RPBE": 0.85}}, "top_above_the_free_molecule_eV": {"covered": {"rev-vdW-DF2": -0.6, "r²SCAN+rVV10": -0.75, "optB88-vdW": -0.62, "RPBE": 0.28, "range": "1.03 eV, 183% of their mean size (0.15 eV without RPBE)", "signs": "differ, but only by RPBE's"}, "clean": {"rev-vdW-DF2": -0.56, "r²SCAN+rVV10": -0.72, "optB88-vdW": -0.54, "RPBE": 0.26}}, "top_above_the_products_eV": {"covered": {"rev-vdW-DF2": 1.83, "r²SCAN+rVV10": 2.04, "optB88-vdW": 1.72, "RPBE": 1.73, "range": "0.32 eV, 17% of their mean size (0.32 eV without RPBE)"}, "clean": {"rev-vdW-DF2": 2.01, "r²SCAN+rVV10": 2.24, "optB88-vdW": 1.9, "RPBE": 1.87}}, "reaction_energy_eV": {"covered": {"rev-vdW-DF2": -1.0, "r²SCAN+rVV10": -1.08, "optB88-vdW": -0.99, "RPBE": -0.93, "range": "0.15 eV, 15% of their mean size (0.09 eV without RPBE)", "signs": "agree"}, "clean": {"rev-vdW-DF2": -1.17, "r²SCAN+rVV10": -1.35, "optB88-vdW": -1.08, "RPBE": -1.02}}, "rise_of_the_top_from_the_clean_face_eV": {"rev-vdW-DF2": -0.05, "r²SCAN+rVV10": -0.03, "optB88-vdW": -0.07, "RPBE": 0.03, "range": "0.10 eV, of values near zero (0.04 eV without RPBE)", "signs": "too near zero to tell"}, "rates": {"about": "By transition-state theory, at kT/h over the highest in free energy of the top and the two sides, with no tunnelling, diffusion or count of equivalent paths. Where two fragments meet, a constant is per site, and is to be multiplied by both coverages. The adsorbate's atoms vibrate harmonically on a rigid slab, with imaginary modes and those under 50 cm⁻¹ raised to that, which understates the entropy of what is loosely bound. They leave out the layer's own vibrations and the entropy of its arrangements.", "°C": [200, 300, 400], "forward": {"rev-vdW-DF2_zero_point_change_to_the_top_eV": 0.0, "rev-vdW-DF2_prefactor_over_the_top_at_300_°C_per_s": "7.2e+12", "log10_rate_constant_per_s": {"rev-vdW-DF2": [3.9, 5.5, 6.7], "r²SCAN+rVV10": [2.6, 4.4, 5.7], "optB88-vdW": [5.1, 6.5, 7.5], "RPBE": [4.3, 5.8, 6.9], "range": [2.5, 2.1, 1.8], "range_without_RPBE": [2.5, 2.1, 1.8]}}, "backward": {"rev-vdW-DF2_zero_point_change_to_the_top_eV": 0.03, "rev-vdW-DF2_prefactor_over_the_top_at_300_°C_per_s": "2.5e+13", "log10_rate_constant_per_s": {"rev-vdW-DF2": [-6.5, -3.0, -0.5], "r²SCAN+rVV10": [-8.7, -4.8, -2.1], "optB88-vdW": [-5.3, -2.0, 0.3], "RPBE": [-5.5, -2.1, 0.2], "range": [3.4, 2.8, 2.4], "range_without_RPBE": [3.4, 2.8, 2.4]}}, "from_the_gas": {"about": "Of an ideal gas that is trapped at every collision, and then either leaves or takes this step, on 15 sites a nm². It assumes a free way to where the path begins, which may be a ready hole in the layer, so the real chance may be orders of magnitude lower.", "collisions_per_site_and_s_at_10_Pa": [15000.0, 13000.0, 12000.0], "log10_chance_per_collision_if_the_way_in_is_free": {"rev-vdW-DF2": [0.0, 0.0, -0.1], "r²SCAN+rVV10": [0.0, 0.0, 0.0], "optB88-vdW": [0.0, 0.0, -0.1], "RPBE": [-7.0, -6.4, -5.9], "range": [7.0, 6.4, 5.9], "range_without_RPBE": [0.0, 0.0, 0.1]}}}, "in_rev-vdW-DF2": {"apart": {"HCHO*": "C to 3 Ru; O to 1 Ru", "CH2*": "C to 3 Ru; H to 1 Ru", "O*": "O to 3 Ru"}, "along_the_path": {"before": {"eV_against_the_top_on_the_structures_mesh": -0.81, "parting_C1–O4_Å": 1.42, "bonded": "C to 1 Ru; O to 2 Ru"}, "top": {"eV_against_the_top_on_the_structures_mesh": 0.0, "parting_C1–O4_Å": 2.04, "bonded": "C to 1 Ru; O to 2 Ru"}, "after": {"eV_against_the_top_on_the_structures_mesh": -1.47, "parting_C1–O4_Å": 4.6, "bonded": "C to 3 Ru; H to 1 Ru; O to 3 Ru"}}, "at_the_top": {"bonds_to_the_slab_Å": {"C1–Ru(s)": [1.98], "O4–Ru(s)": [2.05, 2.05]}, "own_bonds_Å": {"C1–H2": 1.1, "C1–H3": 1.1}, "bader_charge_e": -0.93, "bader_charges_e": {"C1": -0.15, "H2": 0.03, "H3": 0.04, "O4": -0.84}, "work_function_eV": {"the_layer_alone": 3.84, "with_it": 3.83}, "wavenumbers_cm-1": "436i 113 167 268 473 543 611 617 918 1317 2951 3035", "to_the_nearest_spectators_Å": ["H2–H(l) 2.54", "O4–H(l) 2.68", "O4–H(l) 3.02"], "structure_Å": "C1 0.00 0.00 1.84; H2 -0.53 -0.75 2.44; H3 0.40 0.81 2.47; O4 -1.70 1.04 1.44; Ru(s) 0.66 -0.32 0.00; Ru(s) -2.08 -0.25 -0.11; Ru(s) -0.77 2.01 -0.10; H(l) -0.30 -3.28 2.58; H(l) -4.17 1.63 2.30; H(l) -2.66 3.71 2.48"}}, "notes": ["Some of the clean face's values are from a cell of another width."], "doubts": ["The barrier to getting through the layer from the gas has no estimate here, and may be what limits this step."], "run_times": ["a search for a fragment's layers with the learned potential PET-MAD (217 atoms): 6,153 s on 16 vCPUs (AMD EPYC).", "anneals by molecular dynamics, and relaxations with a learned potential, and not DFT (139 atoms): 61 s on one shared H100.", "relaxations with a learned potential, and not DFT (139 atoms): 2 s on one shared H100.", "rev-vdW-DF2 relaxation of a slab in our DFT code, 4 runs (139 atoms): 289 to 749 s each on 16 vCPUs (AMD EPYC).", "rev-vdW-DF2 single point on a slab in our DFT code, with a search for lower electronic states, 4 runs (139 to 143 atoms): 71 to 1,614 s each on 16 vCPUs (AMD EPYC, Intel Xeon).", "a search for a fragment's poses with the learned potential PET-MAD (104 atoms): 192 s on 16 vCPUs (AMD EPYC).", "a search for a step's saddles with the learned potential PET-MAD, 2 runs (104 to 143 atoms): 784 to 2,619 s each on 16 vCPUs (AMD EPYC, Intel Xeon).", "a search for a fragment's poses among spectators with the learned potential PET-MAD (143 atoms): 868 s on 16 vCPUs (Intel Xeon).", "rev-vdW-DF2 search for a saddle and its ends in our DFT code, with the learned potential PET-MAD choosing the steps (143 atoms): 2,538 s on 16 vCPUs (AMD EPYC).", "r²SCAN+rVV10 single point on a slab in our DFT code, with a search for lower electronic states, 2 runs (139 to 143 atoms): 377 to 382 s each on 16 vCPUs (AMD EPYC).", "optB88-vdW single point on a slab in our DFT code, with a search for lower electronic states, 2 runs (139 to 143 atoms): 137 to 239 s each on 16 vCPUs (Intel Xeon).", "RPBE single point on a slab in our DFT code, with a search for lower electronic states, 2 runs (139 to 143 atoms): 64 to 114 s each on 16 vCPUs (AMD EPYC).", "rev-vdW-DF2 force constants of an adsorbate by finite differences in our DFT code (143 atoms): 1,874 s on 16 vCPUs (Intel Xeon)."]}